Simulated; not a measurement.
{"formula": "IrSbSe", "space_group": "P2_13", "property": "relaxed structure and formation energy", "method": {"name": "r²SCAN", "program": "our DFT code", "known_error": "On compounds other than oxides and halides in our tests, it missed measured formation enthalpies by 0.06 eV per atom and volumes by 1.6% on average. Its competing phases and elements may have used one too. Put on one zero, their energies agreed within 0.13 meV per atom in nine of ten, but about one magnetic run in fifty ended in another state."}, "notes": ["A learned potential took the relaxation's first steps, and DFT finished it. No distortion of lower symmetry was looked for, except any that an order of spins or orbitals brings, so the crystal may be unstable against one.", "The values with spin–orbit coupling rest on a further run, with no atom moved. All the others leave it out. In our tests on six compounds, our DFT code and VASP differed by 0.01 eV per atom on average in the coupling's effect on the formation energy.", "The hull is built from a list of measured and predicted phases of these elements, in the same method. Most of those were relaxed by a learned potential and then loosely by DFT, which in a few left the potential's cell as it was.", "In our tests the cohesive energies of 22 transition metals missed by 0.4 eV per atom on average, and a compound carries its elements' errors in proportion.", "The formation energy is relative to fcc Ir, rhombohedral Sb and trigonal Se.", "The gap in r²SCAN is typically 20 to 30% too narrow, by our tests."], "structure": {"cell": {"a": 6.229}, "sites": [["Ir", "4a", 0.254, 0.254, 0.254], ["Sb", "4a", 0.626, 0.626, 0.626], ["Se", "4a", 0.8703, 0.8703, 0.8703]], "relaxed_in": "r²SCAN", "before_relaxation": {"source": "a calculated one from the Materials Project", "space_group": "P2_13", "cell": {"a": 6.228}, "sites": [["Ir", "4a", 0.2541, 0.2541, 0.2541], ["Sb", "4a", 0.626, 0.626, 0.626], ["Se", "4a", 0.8703, 0.8703, 0.8703]]}}, "values": {"formation_energy_eV_per_atom": -0.545, "energy_above_hull_meV_per_atom": 0, "cohesive_energy_eV_per_atom": 4.61, "band_gap_eV": 1.48, "gap_is_direct": false, "least_direct_gap_eV": 1.67, "density_g_per_cm3": 10.8, "volume_Å3_per_atom": 20.14, "magnetic_order": "none", "formation_energy_with_spin_orbit_eV_per_atom": -0.531, "band_gap_with_spin_orbit_eV": 1.41, "least_direct_gap_with_spin_orbit_eV": 1.57, "dimensions_of_bonding": 3, "is_polar": false, "nearest_neighbours_Å": {"Ir–Se": 2.57, "Ir–Sb": 2.61}, "neighbours": {"Ir": "3 Se at 2.57 Å and 3 Sb at 2.61 Å", "Sb": "3 Ir at 2.61 Å and 1 Se at 2.64 Å [6 more Se at 3.48 to 3.52 Å]", "Se": "3 Ir at 2.57 Å and 1 Sb at 2.64 Å"}, "shortest_distances_of_other_pairs_Å": {"Sb–Sb": 3.81}, "lowest_mixture_of_other_formulas": [{"formula": "IrSb2", "space_group": "P2_1/c", "share_of_atoms": 0.5, "formation_energy_eV_per_atom": -0.434, "structure_is_from": "the Materials Project"}, {"formula": "IrSe2", "space_group": "Pnma", "share_of_atoms": 0.5, "formation_energy_eV_per_atom": -0.416, "structure_is_from": "the Materials Project"}], "energy_above_that_mixture_meV_per_atom": -120}, "measured": ["Measured: density 11.04 g/cm³ (pyrite type, 298 K, ordered, X-ray density)."], "notes_on_the_results": {"notes": ["Through its 3 Se, Ir shares corners with 6 Ir (Ir–Se–Ir 117°). That count leaves out Sb.", "Another structure of this formula, one built by analogy with a form of IrSbS, in space group Pca2_1, lies 2 meV per atom below the crystal, which counts as a tie, and has nearly the same volume.", "The relaxed crystal is itself among the listed phases, one from the Materials Project, and the Materials Project or the COD lists a sample in its space group.", "No moments survive from a start with parallel spins.", "The band gap is indirect, from a point near k = (0.38, 0.35, 0) to a point near k = (0.45, 0.45, 0.45). The least direct gap lies at a point near k = (0.33, 0.29, 0). Here k is in the reciprocal axes of the conventional cell."]}, "run_times": {"relaxation_and_ground_state": ["Our DFT code, r²SCAN single point, 3 runs (12 atoms): from 4 s (32 k-points) to 9 s (250 k-points) on 4 vCPUs, summing to 22 s.", "Our DFT code, r²SCAN relaxation (12 atoms, 54 k-points, 5 steps): 8 s on 4 vCPUs (AMD EPYC 9R45).", "Our DFT code, r²SCAN single point with band energies, 5 runs (12 atoms, 54 k-points): from 11 s to 18 s (both of those: bands at 32 k-points) on 4 vCPUs (AMD EPYC), summing to 68 s.", "Our DFT code, r²SCAN+SOC single point with band energies, 2 runs (12 atoms, 32 k-points, bands at 12 k-points): 12 to 16 s each on 16 vCPUs (AMD EPYC).", "Together these used 14 vCPU-minutes."]}}